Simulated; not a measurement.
{"formula": "ZrW2O8", "space_group": "P2_13", "property": "the band gap in LAK, TASK, mTASK or HLE17, semilocal stand-ins for a hybrid", "method": {"name": "a meta-GGA made for gaps, starting from the crystal as relaxed in r²SCAN", "program": "VASP 6.6.1", "settings": {"functional": "TASK"}, "run_in": "TASK", "in_general": "Each meta-GGA is self-consistent on the ground state's structure and magnetic order, without spin–orbit coupling. Against measured gaps, our mean signed errors for s–p semiconductors and for insulators over 4.5 eV were: TASK +0.1 and −0.5 eV, mTASK +0.4 and +0.5, LAK −0.2 and −2.4, HLE17 −0.3 and −1.7, and r²SCAN −0.6 and −2.5. All were low for oxides with empty d shells, and TASK averaged −0.7 in oxides and fluorides. VASP gives the levels, and our own scripts find the band edges. Any check in GPAW calls Libxc through a wrapper of our own for LAK and HLE17, and makes some of its PAW files afresh."}, "values": {"band_gap_in_TASK_in_eV": 4.77, "excess_of_the_least_direct_gap_over_the_band_gap_in_TASK_in_eV": 0.07}, "structure": {"cell": {"a": 9.21}, "sites": [["Zr", "4a", 0.2516, 0.2516, 0.2516], ["W", "4a", 0.5914, 0.5914, 0.5914], ["W", "4a", 0.8497, 0.8497, 0.8497], ["O", "4a", 0.484, 0.484, 0.484], ["O", "4a", 0.7409, 0.7409, 0.7409], ["O", "12b", 0.036, 0.8064, 0.8166], ["O", "12b", 0.0442, 0.3036, 0.188]], "relaxed_in": "r²SCAN", "starting_structure": "a measured one from the Crystallography Open Database"}, "notes_on_the_results": {"notes": ["Band gap in TASK, by VASP, on the structure that r²SCAN gave: 4.77 eV, indirect, from R to a point near k = (0.43, 0, 0). The least direct gap is 4.84 eV, at a point near k = (0.43, 0, 0). Here k is in the reciprocal axes of the conventional cell.", "Band gap in r²SCAN itself, by our DFT code in the ground state: 4.16 eV, indirect, from R to a point near k = (0.43, 0, 0)."]}, "run_times": {"this_calculation": ["VASP, TASK ground state and band-edge search (44 atoms, 3×3×3 k-mesh): 38 min on 16 vCPUs (Intel Xeon)."]}}